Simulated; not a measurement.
{"formula": "C18H12N4O4", "space_group": "P-1", "property": "Bader charges", "method": {"name": "r²SCAN+rVV10, with Bader's analysis of the density", "program": "our DFT code", "known_error": "In our tests on over 100 crystals, our DFT code's and VASP's mean charges of an element differed by 0.01 e in the median, and by about 0.3 e at most, in perchlorates, where our DFT code's match a calculation with all the electrons."}, "notes": ["Sites are numbered by element in the order of the structure's list, and are given only where an element's atoms differ by 0.05 e or more.", "A Bader charge is not an oxidation state: in a salt it's usually smaller, and in an alloy it also counts how the atoms share the space.", "Our own script averages the atoms' charges, and gives any maximum of the density on a bond between two like atoms of a non-metal or metalloid to those atoms.", "The remaining notes are on the crystal's structure and ground state.", "In a crystal of molecules, the gap in r²SCAN+rVV10 was typically 35 to 45% narrower than by G₀W₀ in our tests."], "values": {"mean_charges_e": {"C": 0.53, "H": 0.07, "O": -1.2, "N": -1.39}, "charges_of_unlike_sites_e": {"C1": -0.01, "C2": -0.03, "C3": 0.37, "C4": 0.01, "C5": 1.91, "C6": -0.03, "C7": 1.91, "C8": 2.12, "C9": 0.37, "C10": 0.01, "C11": 0.01, "C12": 0.44, "C13": 0.0, "C14": 0.42, "C15": -0.03, "C16": 0.01, "C17": -0.03, "C18": 2.12, "H1": 0.04, "H2": 0.09, "H3": 0.08, "H4": 0.02, "H5": 0.07, "H6": 0.11, "H7": 0.09, "H8": 0.07, "H9": 0.08, "H10": 0.11, "H11": 0.02, "H12": 0.03, "N1": -1.26, "N2": -1.27, "N3": -1.52, "N4": -1.52}, "mean_basin_volumes_Å3": {"C": 8.7, "H": 6.0, "O": 18.4, "N": 13.7}}, "structure": {"cell": {"a": 7.238, "b": 8.963, "c": 12.708, "alpha": 100.6, "beta": 93.98, "gamma": 116.46}, "sites": [["C", "2i", 0.1333, -0.0013, 0.2241], ["C", "2i", 0.1415, 0.9046, 0.298], ["C", "2i", 0.2005, 0.1738, 0.2619], ["C", "2i", 0.2103, 0.9779, 0.4091], ["C", "2i", 0.2156, 0.4382, 0.1998], ["C", "2i", 0.2136, 0.8719, 0.4867], ["C", "2i", 0.2263, 0.2666, 0.0794], ["C", "2i", 0.2476, 0.5383, 0.6415], ["C", "2i", 0.2614, 0.5369, 0.0188], ["C", "2i", 0.2626, 0.4764, 0.91], ["C", "2i", 0.2706, 0.2527, 0.3721], ["C", "2i", 0.2732, 0.1543, 0.4447], ["C", "2i", 0.2743, 0.6981, 0.0555], ["C", "2i", 0.2735, 0.5782, 0.8375], ["C", "2i", 0.2839, 0.7963, 0.9814], ["C", "2i", 0.2837, 0.7404, 0.8714], ["C", "2i", 0.2968, 0.8495, 0.7935], ["C", "2i", 0.3508, 0.2053, 0.6413], ["H", "2i", 0.0971, 0.8581, 0.5399], ["H", "2i", 0.0733, 0.9379, 0.1386], ["H", "2i", 0.0903, 0.7684, 0.2694], ["H", "2i", 0.1664, 0.7826, 0.7248], ["H", "2i", 0.1803, 0.7438, 0.4432], ["H", "2i", 0.2564, 0.3527, 0.8809], ["H", "2i", 0.2792, 0.7461, 0.1407], ["H", "2i", 0.294, 0.9665, 0.8337], ["H", "2i", 0.2939, 0.9219, 0.0094], ["H", "2i", 0.3209, 0.3883, 0.4024], ["H", "2i", 0.3656, 0.9287, 0.54], ["H", "2i", 0.4411, 0.8868, 0.759], ["O", "2i", 0.2021, 0.5373, 0.2717], ["O", "2i", 0.2278, 0.1625, 0.0066], ["O", "2i", 0.2249, 0.5466, 0.5512], ["O", "2i", 0.3703, 0.1941, 0.7313], ["N", "2i", 0.1973, 0.2718, 0.1888], ["N", "2i", 0.2483, 0.4343, 0.0911], ["N", "2i", 0.2757, 0.5124, 0.7298], ["N", "2i", 0.3405, 0.2383, 0.5541]], "relaxed_in": "r²SCAN+rVV10", "starting_structure": "a measured one from the Crystallography Open Database"}, "ground_state": {"method": "r²SCAN+rVV10", "program": "our DFT code", "energy_above_hull_meV_per_atom": 252, "magnetic_order": "none"}, "notes_on_the_results": {"notes": ["The remaining notes are on the crystal's structure and ground state.", "Its volume ends 7% smaller than in the measured structure from which it began. The calculation leaves out thermal and zero-point expansion."]}, "run_times": {"this_property": ["Our DFT code, r²SCAN+rVV10 single point with Bader charges (76 atoms, 75 k-points): 72 s on 16 vCPUs (Intel Xeon)."]}}